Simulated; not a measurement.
{"formula": "Ti4W2Ge5", "space_group": "Ibam", "property": "relaxed structure and formation energy", "method": {"name": "r²SCAN", "program": "dft", "known_error": "On alloys and other crystals with few anions or none in our tests, it missed measured formation enthalpies by 0.05 eV per atom and volumes by 1.5% on average. Its competing phases and elements may have used any of our builds. Put on one zero, their energies agreed within 0.13 meV per atom in nine of ten, but about one magnetic run in fifty ended in another state."}, "notes": ["A learned potential took the relaxation's first steps, and DFT finished it. No distortion of lower symmetry was looked for, except any that an order of spins or orbitals brings, so the crystal may be unstable against one.", "The values with spin–orbit coupling rest on a further run, with no atom moved. All the others leave it out.", "The hull is built from a list of measured and predicted phases of these elements, in the same method. Most of those were relaxed by a learned potential and then loosely by DFT, which in a few left the potential's cell as it was.", "In our tests the cohesive energies of 22 transition metals missed by 0.4 eV per atom on average, and a compound carries its elements' errors in proportion.", "The states at the Fermi level are averaged over about 0.1 eV.", "A label such as Ti1 counts that element's sites, in the structure's order.", "The formation energy is relative to ω-Ti (lower in r²SCAN than its usual form), bcc W and diamond Ge.", "Our list of phases has no other structure of this formula, so none was compared."], "structure": {"cell": {"a": 7.879, "b": 16.816, "c": 5.207}, "sites": [["Ti", "8j", 0.1094, 0.1443, 0], ["Ti", "8j", 0.242, 0.4346, 0], ["W", "8g", 0, 0.3099, 0.25], ["Ge", "4a", 0, 0, 0.25], ["Ge", "8j", 0.0993, 0.5657, 0], ["Ge", "8j", 0.1992, 0.7886, 0]], "relaxed_in": "r²SCAN", "before_relaxation": {"source": "a guess, made by putting other elements into another crystal's structure, and relaxing or resizing it with learned potentials", "space_group": "Ibam", "cell": {"a": 7.891, "b": 16.79, "c": 5.219}, "sites": [["Ti", "8j", 0.1062, 0.1439, 0], ["Ti", "8j", 0.2419, 0.4366, 0], ["W", "8g", 0, 0.3088, 0.25], ["Ge", "4a", 0, 0, 0.25], ["Ge", "8j", 0.1015, 0.5674, 0], ["Ge", "8j", 0.2009, 0.7892, 0]]}}, "values": {"formation_energy_eV_per_atom": -0.441, "energy_above_hull_meV_per_atom": 52, "cohesive_energy_eV_per_atom": 5.36, "band_gap_eV": 0.0, "states_at_fermi_level_per_eV_per_atom": 0.49, "unenhanced_sommerfeld_coefficient_mJ_per_K2_per_mol_of_atoms": 1.15, "density_g_per_cm3": 8.88, "volume_Å3_per_atom": 15.68, "magnetic_order": "none", "formation_energy_with_spin_orbit_eV_per_atom": -0.435, "band_gap_with_spin_orbit_eV": 0.0, "states_at_fermi_level_with_spin_orbit_per_eV_per_atom": 0.48, "dimensions_of_bonding": 3, "is_polar": false, "nearest_neighbours_Å": {"Ti–Ge": 2.47, "W–Ge": 2.59, "Ge–Ge": 2.6}, "neighbours": {"Ti1": "7 Ge at 2.65 to 2.92 Å, 5 Ti (2 at 3.12, 2 at 3.15 and 1 at 3.18 Å) and 4 W (2 at 3.19 and 2 at 3.43 Å)", "Ti2": "7 Ge at 2.47 to 2.84 Å, 2 W at 3.12 Å and 3 Ti (2 at 3.15 and 1 at 3.18 Å)", "W": "6 Ge (2 at 2.59, 2 at 2.63 and 2 at 2.73 Å), 2 W at 2.60 Å and 6 Ti (2 at 3.12, 2 at 3.19 and 2 at 3.43 Å)", "Ge1": "2 Ge at 2.60 Å and 8 Ti (4 at 2.65 and 4 at 2.89 Å)", "Ge2": "5 Ti at 2.47 to 2.84 Å, 2 W at 2.59 Å and 1 Ge at 2.71 Å", "Ge3": "5 Ti at 2.50 to 2.92 Å and 4 W (2 at 2.63 and 2 at 2.73 Å)"}, "lowest_mixture_of_other_formulas": [{"formula": "Ti9WGe8", "space_group": "P-1", "share_of_atoms": 0.727, "formation_energy_eV_per_atom": -0.679, "structure_is_from": "our own calculations"}, {"formula": "W", "share_of_atoms": 0.141}, {"formula": "Ge", "share_of_atoms": 0.131}], "energy_above_that_mixture_meV_per_atom": 52}, "notes_on_the_results": {"notes": ["The relaxed crystal is itself among the listed phases, one built by analogy with a form of Ti₄Cr₂Ge₅.", "No lower state came from starting with parallel or opposed spins."]}, "run_times": {"relaxation_and_ground_state": ["The learned potential PET-MAD, first guess at the structure, which DFT may not use (22 atoms): 12 s on 4 vCPUs (Intel Xeon).", "r²SCAN single point, 2 runs (22 atoms): 28 s (120 k-points, light settings) and 40 s (24 k-points, spin-polarised) on 4 vCPUs (Intel Xeon).", "r²SCAN single point, 11 runs: from 19 s (22 atoms, 120 k-points, spin-polarised, light settings) to 75 s (44 atoms, 60 k-points, spin-polarised, light settings) on 16 vCPUs (Intel Xeon), summing to 5.5 min.", "r²SCAN relaxation (22 atoms, 135 k-points, 5 steps): 18 s on 16 vCPUs (Intel Xeon).", "r²SCAN single point with band energies (22 atoms, 135 k-points, bands at 136 k-points): 62 s on 16 vCPUs (Intel Xeon).", "r²SCAN single point with density of states (22 atoms, 72 k-points, 576-point k-mesh for the density of states): 22 s on 16 vCPUs (Intel Xeon).", "r²SCAN+SOC single point with density of states (22 atoms, 72 k-points, 576-point k-mesh for the density of states): 2.2 min on 16 vCPUs (Intel Xeon).", "Together these used 2.6 vCPU-hours."]}}